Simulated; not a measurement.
{"formula": "C6H8O4", "space_group": "P-1", "property": "effective masses", "method": {"name": "r²SCAN+rVV10 without spin–orbit coupling or phonons, as the bare bands' conductivity masses, averaged over each edge's carriers at 300 K", "program": "The DFT code and BoltzTraP2 26.3.1"}, "notes": ["A carrier's mass is the harmonic mean over directions.", "The distance to the next band is the least at one k-point, among the states within 0.1 eV of the edge.", "A density-of-states mass gives the effective density of states at 300 K, and can lie under the conductivity mass where a band isn't parabolic.", "Values are capped at 50 mₑ. A heavier mass is only rough, and the interpolation's noise can make it far too light.", "Coordinates of k are in the reciprocal axes of the conventional cell.", "The remaining notes are on the crystal's structure and ground state.", "In a crystal of molecules, the gap in r²SCAN+rVV10 was typically 35 to 45% narrower than by G₀W₀ in our tests."], "structure": {"cell": {"a": 3.706, "b": 5.499, "c": 8.214, "alpha": 101.32, "beta": 101.84, "gamma": 102.47}, "sites": [["C", "2i", 0.1003, 0.3026, 0.1797], ["C", "2i", 0.0994, 0.1231, 0.0204], ["C", "2i", 0.3283, 0.7314, 0.3449], ["H", "2i", 0.0441, 0.7376, 0.3577], ["H", "2i", 0.2657, 0.1985, 0.9385], ["H", "2i", 0.4819, 0.683, 0.4568], ["H", "2i", 0.4851, 0.9125, 0.3289], ["O", "2i", 0.0591, 0.7545, 0.7125], ["O", "2i", 0.3018, 0.5414, 0.1908]], "relaxed_in": "r²SCAN+rVV10", "starting_structure": "a measured one from the Crystallography Open Database"}, "values": {"electron_mass_mₑ": 4.5, "electron_masses_by_direction_mₑ": {"at 11° from b": 2.1, "at 19° from the normal to the bc plane": 5.6, "normal to the ab plane": "over 50"}, "electron_density_of_states_mass_mₑ": 6.6, "effective_density_of_conduction_states_at_300_K_per_cm3": 4.3e+20, "conduction_bottom_at": "zone-boundary point k = (0, 0.5, −0.5)", "distance_to_the_next_conduction_band_eV": 2.9, "hole_mass_mₑ": 5.1, "hole_masses_by_direction_mₑ": {"at 17° from c": 4.1, "at 10° from [110]": 5.0, "at 29° from [1−10]": 7.0}, "hole_density_of_states_mass_mₑ": 4.5, "effective_density_of_valence_states_at_300_K_per_cm3": 2.4e+20, "valence_top_at": "zone-boundary point k = (0, 0.5, −0.5)", "distance_to_the_next_valence_band_eV": 0.11}, "ground_state": {"method": "r²SCAN+rVV10", "program": "dft", "energy_above_hull_meV_per_atom": 246, "magnetic_order": "none"}, "notes_on_the_results": {"notes": ["Electrons, whose edge lies at the zone-boundary point k = (0, 0.5, −0.5): 2.11 mₑ at 11° from b, 5.57 at 19° from the normal to the bc plane and 53 normal to the ab plane, with a harmonic mean of 4.46. Their density-of-states mass, with all bands and valleys, is 6.65 mₑ. At the edge's own wavevector, the next band lies 3.10 eV higher. Among the states within 0.1 eV of the edge, that vertical distance falls to about 2.90 eV.", "The remaining notes are on the crystal's structure and ground state.", "Its volume ends 8% smaller than in the measured structure from which it began. The calculation leaves out thermal and zero-point expansion.", "Another structure of this formula, a measured one (COD 2016736) in space group P2_1/c, made of separate C₆H₈O₄ molecules whose atoms are bonded differently, lies 78 meV per atom below the crystal."], "on_the_method": {"known_error": "We have no test on crystals of molecules or on bands as narrow as its electrons' and holes', whose masses depend strongly on the functional, and whose real carriers often hop as small polarons."}}, "run_times": {"this_property": ["r²SCAN+rVV10 single point with band energies, 5 runs (18 atoms, 72 k-points): from 7 s (bands at 44 k-points) to 9 s (bands at 320 k-points) on 16 vCPUs (AMD EPYC), summing to 40 s.", "r²SCAN+rVV10 single point with band energies (18 atoms, 72 k-points, bands at 1 k-point): 8 s on 4 vCPUs (AMD EPYC).", "BoltzTraP2, band interpolation and Boltzmann transport (18 atoms, 4 bands, 486 irreducible k-points): 14 s on 4 vCPUs (AMD EPYC).", "Together these used 12 vCPU-minutes."]}}